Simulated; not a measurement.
{"formula": "C10H24Br3HgN", "space_group": "P-1", "property": "effective masses", "method": {"name": "r²SCAN+rVV10 without spin–orbit coupling or phonons, as the bare bands' conductivity masses, averaged over each edge's carriers at 300 K", "program": "The DFT code and BoltzTraP2 26.3.1", "known_error": "We have no test on crystals of molecules, whose masses depend strongly on the functional, and whose real carriers often hop as small polarons."}, "notes": ["A carrier's mass is the harmonic mean over directions.", "The distance to the next band is the least at one k-point, among the states within 0.1 eV of the edge.", "Spin–orbit coupling on its heavy atoms can change the masses markedly.", "Values are capped at 50 mₑ. A heavier mass is only rough, and the interpolation's noise can make it far too light.", "The remaining notes are on the crystal's structure and ground state.", "In a crystal of molecules, the gap in r²SCAN+rVV10 was typically 35 to 45% narrower than by G₀W₀ in our tests."], "values": {"electron_mass_mₑ": 1.3, "electron_masses_by_direction_mₑ": {"at 6° from [101]": 0.66, "at 20° from [10−1]": 1.9, "at 9° from the normal to the ac plane": 5.0}, "electron_density_of_states_mass_mₑ": 1.5, "effective_density_of_conduction_states_at_300_K_per_cm3": 4.8e+19, "conduction_bottom_at": "Γ", "distance_to_the_next_conduction_band_eV": 0.28, "hole_mass_mₑ": 1.9, "hole_masses_by_direction_mₑ": {"at 11° from [101]": 0.74, "at 12° from [10−1]": 4.0, "normal to the ac plane": "over 50"}, "hole_density_of_states_mass_mₑ": 3.4, "effective_density_of_valence_states_at_300_K_per_cm3": 1.6e+20, "valence_top_at": "Γ", "distance_to_the_next_valence_band_eV": 0.11}, "structure": {"cell": {"a": 7.531, "b": 10.253, "c": 11.19, "alpha": 75.94, "beta": 70.35, "gamma": 84.98}, "sites": [["N", "2i", 0.07, 0.1849, 0.1988], ["H", "2i", -0.0017, 0.7905, 0.2589], ["H", "2i", -0.0012, 0.3399, 0.2996], ["H", "2i", 0.054, 0.3933, 0.8387], ["H", "2i", 0.0452, 0.9742, 0.6428], ["H", "2i", 0.0907, 0.6549, 0.8692], ["H", "2i", 0.0838, 0.1533, 0.9491], ["H", "2i", 0.0321, 0.1482, 0.4722], ["H", "2i", 0.1172, 0.9666, 0.7777], ["H", "2i", 0.1386, 0.6479, 0.2899], ["H", "2i", 0.1562, 0.8449, 0.9531], ["H", "2i", 0.148, 0.3441, 0.0335], ["H", "2i", 0.1868, 0.6088, 0.0693], ["H", "2i", 0.2054, 0.2688, 0.4369], ["H", "2i", 0.1877, 0.0377, 0.0936], ["H", "2i", 0.2424, 0.7898, 0.168], ["H", "2i", 0.2572, 0.7757, 0.5899], ["H", "2i", 0.2385, 0.3323, 0.2081], ["H", "2i", 0.2466, 0.0207, 0.2355], ["H", "2i", 0.3313, 0.7699, 0.7252], ["H", "2i", 0.2701, 0.1203, 0.3793], ["H", "2i", 0.3782, 0.9124, 0.5944], ["H", "2i", 0.4137, 0.2332, 0.9815], ["H", "2i", 0.4708, 0.2149, 0.126], ["H", "2i", 0.4784, 0.9158, 0.9572], ["Hg", "2i", 0.4609, 0.3887, 0.6708], ["C", "2i", 0.0302, 0.7826, 0.0052], ["C", "2i", 0.0238, 0.281, 0.0867], ["C", "2i", 0.0697, 0.672, 0.1128], ["C", "2i", 0.0948, 0.9061, 0.7164], ["C", "2i", 0.115, 0.7286, 0.2128], ["C", "2i", 0.1182, 0.2718, 0.2755], ["C", "2i", 0.1586, 0.1957, 0.3974], ["C", "2i", 0.2333, 0.0931, 0.1498], ["C", "2i", 0.2739, 0.8351, 0.654], ["C", "2i", 0.4188, 0.1625, 0.0704], ["Br", "2i", 0.2267, 0.508, 0.5338], ["Br", "2i", 0.4441, 0.5127, 0.8479], ["Br", "2i", 0.4385, 0.1323, 0.7145]], "relaxed_in": "r²SCAN+rVV10", "starting_structure": "a measured one from the Crystallography Open Database"}, "ground_state": {"method": "r²SCAN+rVV10", "program": "dft", "energy_above_hull_meV_per_atom": 62, "magnetic_order": "none"}, "notes_on_the_results": {"notes": ["Holes, whose edge lies at Γ: 0.74 mₑ at 11° from [101], 3.97 at 12° from [10−1] and 510 normal to the ac plane, with a harmonic mean of 1.88. Their density-of-states mass, with all bands and valleys, is 3.37 mₑ. At the edge's own wavevector, the next band lies 0.21 eV lower. Among the states within 0.1 eV of the edge, that vertical distance falls to about 0.11 eV."]}, "run_times": {"this_property": ["r²SCAN+rVV10 single point with band energies, 5 runs (78 atoms, 12 k-points): from 14 s (bands at 37 k-points) to 1.9 min (bands at 320 k-points) on 16 vCPUs, summing to 6.3 min.", "BoltzTraP2, band interpolation and Boltzmann transport (78 atoms, 7 bands, 532 irreducible k-points): 4 s on 4 vCPUs (Intel Xeon).", "Together these used 1.7 vCPU-hours."]}}